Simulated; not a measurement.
{"formula": "MgF2", "space_group": "P4_2/mnm", "property": "point defect", "of": {"defect": "interstitial Mg"}, "method": {"name": "r²SCAN supercell at one k-point, searched from several starting structures in PBEsol, corrected for its size, and set against HSE06's band edges", "program": "VASP 6.6.1, with our DFT code for the band edges and the permittivity, and pydefect 0.10.1 for the correction", "known_error": "This sort of defect wasn't checked systematically, but donors' levels deeper than 0.1 eV were 0.4 eV from measured ones on average, and anion vacancies' 0.6 eV; formation energies were 0.5 eV off for Schottky and Frenkel pairs, nearly all in halides, and a like calculation of neutral oxygen vacancies was 0.8 eV off."}, "notes": ["Charges from +2 to 0 were calculated, in a supercell of 78 atoms whose images lie 9.7 Å apart. There, at one mean-value k-point, away from Γ, VASP relaxed nine defect structures with PBEsol, and then, with r²SCAN, the best at each charge that the defect held. A relaxation stops, often at its first step in the second functional, once it is predicted to gain under 4 meV more in the first or 8 meV in the second, and that gain is counted. One that runs out of steps may have up to 50 meV left. The size correction (after Kumagai and Oba) uses a static permittivity of 4.6 to 5.4 by axis.", "The remaining notes are on the crystal's structure and ground state.", "The gap of a halide in r²SCAN is typically 25 to 35% too narrow, by our tests."], "caution": "Some of these results are doubtful; see the notes after them.", "structure": {"cell": {"a": 4.622, "c": 3.046}, "sites": [["Mg", "2a", 0, 0, 0], ["F", "4f", 0.303, 0.303, 0]], "relaxed_in": "r²SCAN", "starting_structure": "a calculated one from the Materials Project"}, "values": {"host_band_gap_eV": 9.47, "stable_charges": [2, 0], "further_charges_may_be_stable": true, "transition_levels": [{"charges": "+2/0", "above_valence_band_eV": 8.06, "below_conduction_band_eV": 1.41}], "formation_energy_with_fermi_level_at_valence_band_top_eV": {"+2": -10.65, "+1": -2.44, "0": 5.48}, "formation_energy_with_fermi_level_in_mid_gap_eV": -1.18, "growth_for_these_energies": {"favours_the_defect": "most", "chemical_potentials_from_elements_at_0_K_eV": {"Mg": 0.0}, "in_equilibrium_with": ["elemental Mg"]}, "opposite_growth": {"chemical_potentials_from_elements_at_0_K_eV": {"Mg": -9.33}, "in_equilibrium_with": ["F₂ gas at 1000 K and 1 bar"], "adds_to_formation_energy_eV": 9.32}, "capture_of_a_carrier": {"charge_before": 0, "captures": "hole", "zero_phonon_line_eV": 7.92, "relaxation_energy_eV": 2.08, "mean_phonon_energy_meV": 51, "huang_rhys_factor": 41.1, "classical_barrier_to_nonradiative_capture_eV": 4.08, "emission_peak_if_radiative_eV": 5.83, "emission_width_at_300_K_eV": 0.88}}, "ground_state": {"method": "r²SCAN", "program": "our DFT code", "energy_above_hull_meV_per_atom": 0, "magnetic_order": "none"}, "notes_on_the_results": {"notes": ["Aligned by the mean electrostatic potential, HSE06's valence-band top lies 1.12 eV below r²SCAN's, and its conduction-band bottom 0.31 eV above r²SCAN's, whose gap is 8.04 eV with the supercell's settings. Unless it is said below, a deep level stays put while those edges move, so its depth changes by that edge's shift.", "The level (+2/0) takes more than one electron at once (negative U), and there the charge +1 lies 0.15 eV higher.", "At a charge of +2, it has 6 F at 1.87 to 1.99 Å. At a charge of 0, it has 4 F at 1.93 to 2.04 Å, and one F atom has moved 1.2 Å away from it.", "At a charge of 0 the defect can capture a hole from the valence-band top, which frees 7.92 eV. The atoms then move, by 4.6 amu^½ Å in mass-weighted distance, and give 2.08 eV to phonons, so the emission peaks at 5.83 eV. Of that relaxation, 0.68 eV is the correction for the cell's size, mostly for the ions' polarisation beyond it. The motion and its forces are only those within the cell. By the forces that set off that motion, the phonons' mean energy is 51 meV, and so the Huang–Rhys factor is 41. That makes the band 0.77 eV wide at half its height in the cold, and 0.88 eV at 300 K. The two states' parabolas cross 4.1 eV up, which is the classical barrier to capture without light. Any error in HSE06's gap passes into these energies. This capture is at the level (+1/0), 7.92 eV above the valence-band top and 1.56 eV below the conduction-band bottom. That isn't among the levels above, since the state at a charge of +1 misses being stable by 0.15 eV where it comes nearest. In that state, with one unpaired electron and 44% of the atoms' spin on two Mg, it has 5 F at 1.90 to 2.26 Å, and one Mg atom has moved 1.1 Å away from it. Stiff modes rule the phonons' mean energy, so the Huang–Rhys factor is a lower bound. The hole is taken from its band's edge, though by this method it first traps itself in this crystal, by 1.42 eV, which would lower the zero-phonon line by as much. In our tests in GaN, this method's emission peaks were 0.15 to 0.9 eV too low.", "No run was made at a negative charge, since the search stops where PBEsol shows no level of the defect's own for more electrons, so such a state isn't ruled out.", "F₂ is taken as no richer than at 1000 K and 1 bar, and all else is at 0 K. With the Fermi level less than 5.33 eV above the valence-band top its energy is below zero, so it would form until it had pushed the Fermi level back.", "The size correction reaches 2.0 eV, so the energy at a charge of +2 is less sure. Only the nearest neighbours are listed, so longer bonds may be left out. HSE06 often makes so wide a gap too narrow, by a few tenths of an eV or, in the widest, by over 2 eV, so levels may lie further from one edge or both than is given, and one just inside the true gap may be missed. The edges' error also passes into the formation energies of charged states, and of those with a shallow or localised carrier.", "The remaining notes are on the crystal's structure and ground state.", "The crystal's relaxation began in space group Pnnm with 6 atoms in the primitive cell, and ended within 0.03 Å of the higher symmetry of space group P4_2/mnm."]}, "run_times": {"this_property": ["Our DFT code, r²SCAN single point (6 atoms, 128 k-points): 4 s on 4 vCPUs (AMD EPYC).", "Our DFT code, HSE06 single point with band energies (6 atoms, 108 k-points, bands at 2 k-points): 10 s on 16 vCPUs (AMD EPYC).", "Our DFT code, r²SCAN single point with band energies (6 atoms, 490 k-points, bands at 4 k-points): 8 s on 4 vCPUs (AMD EPYC).", "Our DFT code, r²SCAN DFPT Γ-point phonons, permittivity and Born charges with their ground state (6 atoms, 128 k-points, further k-points of its own for the field's response): 13 s on 4 vCPUs (AMD EPYC).", "pydefect, finite-size charge corrections, 10 runs: 2 to 3 s each on 4 vCPUs (AMD EPYC), summing to 22 s.", "Its runs, timed or not, include those on the perfect crystal, and any on an element, but not those behind its hull of competing phases."]}}